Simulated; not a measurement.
{"property": "binding energies and charge levels of a defect pair", "host": "quartz-type GeO₂", "formula": "GeO2", "space_group": "P3_121", "defect": "Hf on a site of Ge next to Si on a site of Ge", "symbol": "Hf_Ge–Si_Ge", "method": "The defects' values and the gaps are calculated by DFT, and not measured. The main ones are the hybrid HSE06's, with PBE0's and r²SCAN's beside them where those were obtained. The program is the DFT code, a plane-wave PAW code, at 420 eV, with one mean-value k-point in each supercell. In every functional the cell is held at r²SCAN's lattice, and the host's sites and the distances between them are r²SCAN's. At each charge r²SCAN relaxed many starts in the small cell (sites, bonds made or broken, spins and random moves), and the best of those in the main cell. HSE06 then relaxed the best few at the charges that might be stable, with further starts where a carrier might settle on one atom. PBE0, whose gap is wider, relaxed HSE06's lowest states again. Charged cells have Kumagai and Oba's correction (Phys. Rev. B 89, 195205), by our own code, with the static permittivity. Band edges are the perfect crystal's in the same functional, a hybrid's from a coarse mesh plus r²SCAN's change to a fine one, and they aren't shifted to the measured gap. As a check of the size, r²SCAN's lowest structures were relaxed again in the large cell. There is no spin–orbit coupling, dispersion term or vibrational energy. Each run's spin is collinear and fixed. Open shells with no net spin were tried only on dangling bonds in a covalent crystal, or where some moments had turned over by themselves. Holes on separate anions were mostly tried only with parallel spins, so their net spin is undecided.", "known_error": "Against 60 measured levels of pairs, most of them in Si and none a deep one in an oxide, this method's HSE06 missed by 0.09 eV on average and by at most 0.42, so close levels or spins may be in the wrong order, and 14 of the 60 came out metastable or at or beyond a band's edge. Against 18 measured binding energies HSE06 missed by 0.21 eV on average and by at most 0.74, nearly always binding too strongly. Other functionals' values weren't checked against measurements. Levels in wide-gap oxides and nitrides are probably less sure, since they move with the share of exact exchange. The large cell moved about 95% of r²SCAN's levels and bindings by 0.09 eV or less, though it tends to move a layered host's further. Searching 61 defects again, with three times the random moves, found a lower state in HSE06 for 5 of them, by 0.2 to 0.5 eV, and at 7 of 183 stable charges.", "definitions": "The two parts are nearest neighbours of their kinds of site, and an interstitial lies beside its partner or on an atom beside it. A binding energy is the separate parts' energy less the pair's, so it's positive where they attract. At a fixed charge the parts share it in the cheapest way that their counted states allow, which may leave a hole (h⁺) or an electron (e⁻) to the crystal. At a given Fermi level each has its own stable charge, and electrons come and go at that level. A neutral defect is the lowest of its neutral state and its charged ones with their carriers given to the crystal, at the band's edge or self-trapped. Each charge has the lowest sites, shape and spin that were found for it, so a level may join states on unlike sites. Levels are thermodynamic. Stable charges, structures and unlabelled values are HSE06's. A level at or just beyond an edge is of a localised state, and may lie inside the real gap, above all where HSE06's is too narrow. Another functional's values are for the same charges, from its own valence band, and may lie outside its own gap. They're left out where no such state was obtained in it, or its lowest isn't counted. A state isn't counted if a carrier has over 30% of its weight spread on the far half of the atoms, so shallow, hydrogen-like levels are missing, and such a donor or acceptor shows as charged across the gap. Nor is one in which the host breaks down at an extreme charge, by joining its anions with more holes than the parts bring or by further atoms leaving their sites, though most that have a milder charge's shape do count, as do most pairs with v_O at +2. Such states weren't searched in full. A state's energy is its cell's less the perfect cell's, with its electrons exchanged at the valence band's top and no reservoir for its atoms. Its nearest atoms are in Å from its middle. An atom's moment is the spin in its share of the cell, which can be a neighbour's dangling bond's. A small v is a vacancy.", "band_gap_eV": {"HSE06": 5.47, "PBE0": 6.21, "r2SCAN": 4.22}, "binding_energies": {"at_fixed_charge": [{"reaction": "Hf_Ge(+1) + Si_Ge(0) → Hf_Ge–Si_Ge(+1)", "binding_eV": {"HSE06": 0.03, "PBE0": 0.03}}, {"reaction": "Hf_Ge(0) + Si_Ge(0) → Hf_Ge–Si_Ge(0)", "binding_eV": {"HSE06": 0.08, "PBE0": 0.08, "r2SCAN": 0.08, "r2SCAN_in_the_large_cell": 0.07}}], "by_fermi_level_in_HSE06": [{"fermi_level": "the host's own trapped hole's", "reaction": "Hf_Ge(+1) + Si_Ge(0) → Hf_Ge–Si_Ge(+1)", "binding_eV": {"HSE06": 0.03}}, {"fermi_level": "mid-gap", "reaction": "Hf_Ge(0) + Si_Ge(0) → Hf_Ge–Si_Ge(0)", "binding_eV": {"HSE06": 0.08}}, {"fermi_level": "the conduction band's bottom", "reaction": "Hf_Ge(0) + Si_Ge(0) → Hf_Ge–Si_Ge(0)", "binding_eV": {"HSE06": 0.08}}], "between_neutral_defects_in_HSE06": {"binding_eV": {"HSE06": 0.08}, "with_their_carriers_in_the_crystal": []}}, "stable_charges_in_HSE06": [1, 0], "charge_transition_levels": [{"transition": "(+1/0)", "above_valence_band_eV": {"HSE06": 0.15, "PBE0": 0.54}, "below_conduction_band_in_HSE06_eV": 5.32}], "parts_alone": {"Hf_Ge": {"stable_charges_in_HSE06": [1, 0], "charge_transition_levels": [{"transition": "(+1/0)", "above_valence_band_eV": {"HSE06": 0.19, "PBE0": 0.59}, "below_conduction_band_in_HSE06_eV": 5.27}]}, "Si_Ge": {"stable_charges_in_HSE06": [0], "charge_transition_levels": []}}, "states": [{"method": "HSE06", "charge": 1, "stable_for_fermi_levels_eV": [0.0, 0.15], "net_spin_μB": 1, "structure": "One Hf lies on a 4-fold site of Ge, with 4 O at 1.90 to 2.10 Å. One Si lies on a 4-fold site of Ge, with 4 O at 1.59 to 1.69 Å. Those two atoms are 3.46 Å apart. Its largest moments, in μB, are 0.76 on O and 0.14 on O.", "energy_eV": {"HSE06": -7774.625}, "of_which_Kumagai_Oba_correction_eV": 0.382, "nearest_atoms": ["Hf 1.39 0.30 0.99", "Si -1.39 -0.30 -0.99", "O -1.95 -1.71 -1.46", "O -1.19 0.75 -2.19", "O -2.04 0.29 0.35", "O 0.22 -0.55 -0.53", "O 3.15 0.46 0.28", "O 0.73 1.93 1.71", "O 1.24 -1.02 2.36"]}, {"method": "HSE06", "charge": 0, "stable_for_fermi_levels_eV": [0.15, 5.47], "net_spin_μB": 0, "structure": "One Hf lies on a 4-fold site of Ge, with 4 O at 1.93 to 1.94 Å. One Si lies on a 4-fold site of Ge, with 4 O at 1.60 to 1.63 Å. Those two atoms are 3.26 Å apart.", "energy_eV": {"HSE06": -7774.473}, "of_which_Kumagai_Oba_correction_eV": 0, "nearest_atoms": ["Hf 1.29 0.25 0.96", "Si -1.29 -0.25 -0.96", "O 0.22 -0.46 -0.49", "O -1.92 -1.66 -1.44", "O -1.38 0.80 -2.21", "O -2.08 0.35 0.33", "O 0.63 1.93 1.65", "O 3.11 0.46 0.33", "O 1.17 -0.98 2.46"]}], "search": {"charges_tried": [-2, -1, 0, 1], "r2SCAN_relaxations_in_the_small_cell": 120, "r2SCAN_relaxations_in_the_main_cell": 7, "HSE06_relaxations": 5}, "host_crystal": {"lattice": "relaxed in r²SCAN", "primitive_cell_Å": ["4.9865 0.0000 0.0000", "-2.4932 4.3184 0.0000", "0.0000 0.0000 5.6772"], "atoms_Å": ["Ge 2.2495 0.0000 1.8924", "Ge -1.1247 1.9481 3.7848", "Ge 1.3685 2.3703 0.0000", "O -1.2737 3.0090 2.4028", "O 0.5242 1.7109 4.2952", "O 0.7495 3.9169 0.5104", "O 3.2427 0.4015 3.2744", "O 1.2196 1.3094 1.3820", "O 3.0174 2.6075 5.1668"], "static_permittivity_in_r2SCAN_xx_yy_zz": [5.9, 5.9, 6.0], "supercells": {"small": {"atoms": 72, "nearest_image_Å": 10.3}, "main": {"atoms": 126, "nearest_image_Å": 12.4, "matrix": [[0, 1, -2], [2, -1, 0], [-3, -2, 0]], "k_point": [0.23, 0.353, -0.208]}, "large": {"atoms": 270, "nearest_image_Å": 16}}}, "notes_on_the_results": {"notes_with_values_in_HSE06_unless_they_name_another_method": ["In HSE06 the host traps a hole by itself, 0.03 eV from the band's edge, so a further one that a defect holds no more than 0.05 eV deeper isn't counted."]}, "run_times": ["search of many r²SCAN relaxations, four at a time, in the small cell, 6 runs (72 atoms): 365 to 951 s each on 16 vCPUs (AMD EPYC).", "r²SCAN relaxation, in the main cell, 8 runs: 32 to 118 s each on 8 vCPUs (AMD EPYC, Intel Xeon).", "HSE06 band edges, in the primitive cell (9 atoms): 16 s on 32 vCPUs (AMD EPYC).", "r²SCAN band edges, in the primitive cell, 2 runs (9 atoms): 5 to 15 s each on 32 vCPUs (AMD EPYC).", "HSE06 relaxation, in the main cell, 6 runs: 5 to 17 s each on one H100.", "r²SCAN relaxation, in the large cell, 2 runs: 4 to 6 s each on one H100.", "PBE0 relaxation, in the main cell, 3 runs: 5 to 11 s each on one H100.", "PBE0 band edges, in the primitive cell (9 atoms): 15 s on 32 vCPUs (AMD EPYC)."]}